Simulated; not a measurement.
{"formula": "Ru2TiGe", "space_group": "P4/mmm", "property": "Mössbauer parameters", "of": {"nucleus": "99Ru"}, "method": {"name": "r²SCAN", "program": "dft", "known_error": "In our tests its isomer shifts missed 11 measured ones by 0.06 mm/s on average, of a range of 1.9."}, "notes": ["The parameters are for atoms at rest. Velocities are for the γ ray of 89.4 keV. The coupling is eQVzz, for the excited level's tabulated quadrupole moment Q of +231 mb (Stone, IAEA, INDC(NDS)-0833, 2021).", "The isomer shift is against Ru metal, from the density at the nucleus by a straight line that is fitted to the measured shifts of 11 sites. Four of those are complex ions, which we calculated in salts of our own choice. We haven't compared this nucleus's calculated couplings with measured ones."], "structure": {"cell": {"a": 4.226, "c": 3.091}, "sites": [["Ru", "2e", 0, 0.5, 0.5], ["Ti", "1a", 0, 0, 0], ["Ge", "1c", 0.5, 0.5, 0]], "relaxed_in": "r²SCAN", "starting_structure": "a calculated one from the Open Quantum Materials Database"}, "values": {"sites": {"Ru": {"isomer_shift_mm_per_s": -0.41, "quadrupole_coupling_mm_per_s": 0.3, "Vzz_1e21_V_per_m2": 3.91, "asymmetry": 0.59, "Vzz_axis": "along c"}}}, "ground_state": {"method": "r²SCAN", "program": "dft", "energy_above_hull_meV_per_atom": 85, "magnetic_order": "none"}, "notes_on_the_results": {"notes": ["By Löwdin's projections, Ru's d orbitals hold 7.50 electrons, and dxy + dx²−y² − (dxz + dyz)/2 − dz² is +0.01, with z along the axis of Vzz. These counts move charge from anions to cations, so they compare only between sites with like neighbours, and to about 0.03 electron. A positive imbalance makes Vzz more positive, but uneven p orbitals, which aren't counted, often outweigh it.", "The remaining notes are on the crystal's structure and ground state.", "The crystal lies 85 meV per atom above another structure of this formula, one from the Materials Project in space group Fm-3m."]}, "run_times": {"this_property": ["r²SCAN single point with electric field gradients (4 atoms, 18,050 k-points): 16 s on 16 vCPUs (AMD EPYC).", "r²SCAN single point with electric field gradients (4 atoms, 7,056 k-points): 20 s on 4 vCPUs (AMD EPYC).", "r²SCAN single point (4 atoms, 3,630 k-points): 17 s on 4 vCPUs (AMD EPYC).", "Together these used 6.7 vCPU-minutes."]}}